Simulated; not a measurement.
{"formula": "Cu3Ni(OH)6Cl2", "space_group": "R-3m", "property": "electric field gradients and quadrupole couplings", "method": {"name": "r²SCAN+U (U = 3 eV on Cu and 2.4 eV on Ni)", "program": "our DFT code", "known_error": "In our tests on 74 crystals, none a known magnet or with a U, 83 quadrupole couplings lay typically 10% from the measured ones, but small ones can be far off, and in four salts with nearly degenerate d orbitals Fe's Mössbauer splittings were mostly 1.6 to 3 times too large."}, "notes": ["The gradients are for atoms at rest. Vzz is the tensor's principal value of largest size. A coupling is the size of eQVzz/h, for the isotope's tabulated quadrupole moment Q (Stone, IAEA, INDC(NDS)-0833, 2021).", "The gradient at Ni is less sure than the known error says. In our repeats of gradients over 0.3 × 10²¹ V/m² that passed our other checks, our DFT code's and VASP's sizes differed by over a quarter at 17 of 48 sites of Ni and 12 of 44 of Ir, against 4% of all others.", "Our tests had no ²H. Where water or a CH₃, NH₃ or NH₄ group turns, a measured coupling is an average, and can be far smaller.", "The remaining notes are on the crystal's structure and ground state.", "A non-collinear magnetic order, of which none was calculated, may be lower.", "In our tests on ten oxides and oxychlorides of divalent Cu, the gap in r²SCAN with a U missed measured ones by 0.4 eV on average, and was from 1.0 too narrow to 0.4 too wide.", "r²SCAN+U can choose the wrong magnetic order, or give one to a crystal that really has none.", "Where Cu is beyond divalent, the gap and the moments can be false: r²SCAN with a U gave both to LaCuO₃, whose films are paramagnetic metals (Wang et al., arXiv:2504.07369, 2025)."], "caution": "The crystal's structure or ground state is in some doubt; see the notes after the results.", "values": {"sites": {"Cu": {"Vzz_1e21_V_per_m2": -15.9, "asymmetry": 0.12, "isotope": "63Cu", "quadrupole_coupling_size_MHz": 84.6, "highest_NQR_line_MHz": 42.4}, "Ni": {"Vzz_1e21_V_per_m2": -0.25, "asymmetry": 0.45, "isotope": "61Ni", "quadrupole_coupling_size_MHz": 0.983, "highest_NQR_line_MHz": 0.508}, "O": {"Vzz_1e21_V_per_m2": 8.08, "asymmetry": 0.67, "isotope": "17O", "quadrupole_coupling_size_MHz": 5.0, "highest_NQR_line_MHz": 1.4}, "H": {"Vzz_1e21_V_per_m2": 3.73, "asymmetry": 0.03, "isotope": "2H", "quadrupole_coupling_size_MHz": 0.258, "highest_NQR_line_MHz": 0.195}, "Cl": {"Vzz_1e21_V_per_m2": 2.23, "asymmetry": 0.07, "isotope": "35Cl", "quadrupole_coupling_size_MHz": 4.4, "highest_NQR_line_MHz": 2.2}}}, "structure": {"cell": {"a": 6.865, "c": 13.764}, "sites": [["Cu", "9d", 0.5, 0, 0.5], ["Ni", "3a", 0, 0, 0], ["O", "18h", 0.1261, 0.8739, 0.1047], ["H", "18h", 0.1327, 0.8673, 0.5915], ["Cl", "6c", 0, 0, 0.3088]], "relaxed_in": "r²SCAN+U (U = 3 eV on Cu and 2.4 eV on Ni)", "starting_structure": "a calculated one from the Materials Project"}, "ground_state": {"method": "r²SCAN+U", "program": "our DFT code", "energy_above_hull_meV_per_atom": 0, "magnetic_order": "antiferromagnetic"}, "notes_on_the_results": {"notes": ["Among the atoms of Cu, Vzz lies along 3 different directions.", "By Löwdin's projections, Cu's d orbitals hold 9.25 electrons, and dxy + dx²−y² − (dxz + dyz)/2 − dz² is −0.68, with z along the axis of Vzz. These counts move charge from anions to cations, so they compare only between sites with like neighbours, and to about 0.03 electron. A positive imbalance makes Vzz more positive, but uneven p orbitals, which aren't counted, often outweigh it.", "The gradients are those of the magnetic state, whose order, uneven filling of the orbitals or slight distortion can give a site a gradient or an asymmetry that the structure's symmetry forbids. Where it makes a site's atoms differ, the largest is given. Vzz runs from +7.79 to +8.08 at O. An NQR line leaves out the hyperfine field of that order, which would split it.", "The remaining notes are on the crystal's structure and ground state.", "In its magnetic order, a distortion shifts atoms by up to 0.01 Å, which is averaged out in the structure that is given.", "The electrons with a U may settle in several states, and this is the lowest that a search found in this cell."]}, "run_times": {"this_property": ["Our DFT code, r²SCAN+U single point with electric field gradients (36 atoms, 108 k-points, spin-polarised): 93 s on 16 vCPUs (AMD EPYC).", "Our DFT code, r²SCAN+U single point (36 atoms, 108 k-points, spin-polarised): 1.9 min on 16 vCPUs (AMD EPYC).", "Together these used 55 vCPU-minutes."]}}